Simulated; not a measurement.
{"formula": "Pr4Mg5Ge6", "space_group": "Cmc2_1", "property": "band gap", "method": {"name": "HSE06, without phonons or spin–orbit coupling", "program": "our DFT code", "known_error": "In our tests HSE06 closed several narrow gaps, of up to 0.3 eV, and an optical one of 0.75 eV. A zero can also be false where the real crystal has a lower symmetry."}, "notes": ["The remaining notes are on the crystal's structure and ground state.", "Pr is calculated as trivalent, with its 4f electrons held in the core, so their moment and levels are left out. Its PAW file is pslibrary's, regenerated with an added f projector that was set by agreement with VASP."], "caution": "The crystal's structure or ground state is in some doubt; see the notes after the results.", "structure": {"cell": {"a": 4.468, "b": 20, "c": 16.076}, "sites": [["Pr", "4a", 0, 0.011, 0], ["Pr", "4a", 0, 0.0322, 0.2619], ["Pr", "4a", 0, 0.1661, 0.8007], ["Pr", "4a", 0, 0.1762, 0.4403], ["Mg", "4a", 0, 0.154, 0.1208], ["Mg", "4a", 0, 0.3014, 0.1181], ["Mg", "4a", 0, 0.3408, 0.7627], ["Mg", "4a", 0, 0.3508, 0.4786], ["Mg", "4a", 0, 0.4408, 0.1674], ["Ge", "4a", 0, 0.1147, 0.6177], ["Ge", "4a", 0, 0.2244, 0.9783], ["Ge", "4a", 0, 0.2301, 0.2619], ["Ge", "4a", 0, 0.429, 0.6241], ["Ge", "4a", 0, 0.4335, 0.8968], ["Ge", "4a", 0, 0.4445, 0.3489]], "relaxed_in": "r²SCAN", "starting_structure": "a calculated one from the Materials Project"}, "values": {"band_gap_eV": 0.0}, "ground_state": {"method": "r²SCAN", "program": "our DFT code", "energy_above_hull_meV_per_atom": 0, "band_gap_eV": 0.0, "magnetic_order_without_4f_moments": "none"}, "notes_on_the_results": {"notes": ["The valence and conduction bands overlap, by at least 0.14 eV.", "The remaining notes are on the crystal's structure and ground state.", "The ground state's bands, in r²SCAN, touch or overlap only slightly, and that functional can close a real gap."]}, "run_times": {"this_property": ["Our DFT code, HSE06 single point with band energies (30 atoms, 20 k-points, bands at 11 k-points): 20 min on 32 vCPUs (Intel Xeon)."]}}